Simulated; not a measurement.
{"material": "amorphous Ta₀.₉Si₀.₁O₂.₄₅ on Ge", "family": "amorphous insulators on silicon, germanium and other cubic channels", "design": {"channel": "Ge", "host": "Ta", "guest": "Si", "share": 0.1, "nitrogen": 0}, "what": "one periodic stack of amorphous Ta₀.₉Si₀.₁O₂.₄₅ and Ge(001), with two interfaces", "formula": "Ta32Ge88O104Si4", "method": "A stack is periodic, with two abrupt interfaces on Ge(001), and has no native oxide, interlayer, hydrogen or fixed charge. The insulator has just enough extra anions to take the electrons of the faces' cut bonds. The insulator was melted and quenched between the faces by the learned potential PET-MAD, with every mass set to 25 u, under restraints that keep the channel whole, its back bonds free of anions, the anions apart and the film unpolarised. Then r²SCAN relaxed it for up to about eight steps at one k-point, with the channel's inner planes held, and lined up the two sides by the potentials at their atoms. The insulator's edges are medians over 6 cells of the glass alone, which PET-MAD quenched and r²SCAN relaxed. They are from PBE0 with 1/ε∞ of exact exchange, in one snapshot of PET-MAD's zero-point and 300 K vibrations. The channel's edges are HSE06's at r²SCAN's lattice, with the valence edge raised as spin–orbit coupling raises r²SCAN's. The code is our DFT code, but for the channel's lattice and spin–orbit shift and the glass's ε∞, which are VASP's.", "check_against_measurements": {"summary": "This method failed its check, against internal photoemission from one group on 12 channels and photoemission from seven groups on silicon. Between channels, a change in the insulator's conduction edge over the channel's valence edge was 0.68 eV off (root mean square), where 0.5 was allowed and predicting no change gives 0.70. A change of insulator was 0.69 eV off for electrons, against 0.64, and 0.87 for holes, against 0.92. Without silica, both were about twice as far off as predicting no change. Against internal photoemission, the conduction edges of insulators other than silica lay 0.5 eV too low on silicon, on average, and 0.5 eV too high on germanium. Barriers for holes were 0.7 eV too high on average, and Al₂O₃'s and HfO₂'s on silicon 0.9 to 2.3 eV too high. Nine of the alloy channels weren't compared, SiGe among them. The channel's gap, which the barrier for electrons subtracts, is unchecked, as are the density, the permittivity and the bonds.", "properties": {}}, "caveats": ["The potential feels no long-range field, and it sets where the ions near the interface end up, and so the interface's dipole. Melting eight pairs again in r²SCAN moved their mean barriers by up to 0.7 eV, and the standard errors leave that out.", "A stack has a gap if r²SCAN gives it over 0.3 eV at its one k-point. The others are averaged in, and the mean is unsound if they are the majority.", "By our own rule, a cell is partly crystallised if its cations' strongest Bragg peak is over half a perfect crystal's. Glassy ones have 0.15 to 0.4 of it, and some lie between.", "The hybrid's gaps of these glasses can miss those of real films by about 2 eV either way. Silica's is 9.9 eV against a measured 8.9 (Afanas'ev and Stesmans, 2000)."], "this_stack": {"electron_barrier_ev": 1.12, "hole_barrier_ev": 4.051, "r2scan_gap_at_one_k_point_ev": 0.829}, "mean_of_all_stacks": {"electron_barrier_ev": 1.651, "hole_barrier_ev": 3.52, "percent_with_a_gap": 100.0}, "partly_crystallised": false, "strongest_bragg_peak_of_the_cations": 0.252, "mean_atom_of_the_channel_faces": {"bonds_to_insulator_anions": 2.188, "bonds_to_insulator_cations": 0.0, "bonds_along_the_face": 0.0, "share_with_under_four_bonds": 0.0}, "largest_force_left_ev_angstrom": 0.057, "quench_ps": 13.8, "structure_from_learned_potential": {"lattice_angstrom": [[11.361, 0.0, 0.0], [0.0, 11.361, 0.0], [0.0, 0.0, 32.497]], "sites_fractional": [["Ge", 0.9824, 0.9786, 0.4369], ["Ge", 0.2699, 0.2776, 0.4382], ["Ge", 0.9782, 0.4881, 0.436], ["Ge", 0.2873, 0.787, 0.4316], ["Ge", 0.492, 0.9946, 0.4309], ["Ge", 0.8261, 0.2646, 0.4507], ["Ge", 0.4891, 0.4737, 0.4388], ["Ge", 0.7637, 0.7853, 0.4363], ["Ge", 0.1237, 0.3791, 0.3942], ["Ge", 0.3744, 0.1363, 0.3927], ["Ge", 0.1287, 0.8797, 0.3926], ["Ge", 0.3836, 0.6229, 0.3948], ["Ge", 0.6405, 0.3573, 0.3999], ["Ge", 0.8771, 0.1257, 0.3942], ["Ge", 0.626, 0.8804, 0.3893], ["Ge", 0.8725, 0.635, 0.3952], ["Ge", 0.0028, 0.2502, 0.3504], ["Ge", 0.2508, 0.0072, 0.35], ["Ge", 0.0025, 0.7516, 0.3505], ["Ge", 0.2504, 0.5041, 0.3509], ["Ge", 0.506, 0.2568, 0.3507], ["Ge", 0.7519, 0.0058, 0.349], ["Ge", 0.5023, 0.7476, 0.3492], ["Ge", 0.7458, 0.4998, 0.3531], ["Ge", 0.125, 0.125, 0.3059], ["Ge", 0.375, 0.375, 0.3059], ["Ge", 0.125, 0.625, 0.3059], ["Ge", 0.375, 0.875, 0.3059], ["Ge", 0.625, 0.125, 0.3059], ["Ge", 0.875, 0.375, 0.3059], ["Ge", 0.625, 0.625, 0.3059], ["Ge", 0.875, 0.875, 0.3059], ["Ge", 0.0, 0.0, 0.2622], ["Ge", 0.25, 0.25, 0.2622], ["Ge", 0.0, 0.5, 0.2622], ["Ge", 0.25, 0.75, 0.2622], ["Ge", 0.5, 0.0, 0.2622], ["Ge", 0.75, 0.25, 0.2622], ["Ge", 0.5, 0.5, 0.2622], ["Ge", 0.75, 0.75, 0.2622], ["Ge", 0.125, 0.375, 0.2185], ["Ge", 0.375, 0.125, 0.2185], ["Ge", 0.125, 0.875, 0.2185], ["Ge", 0.375, 0.625, 0.2185], ["Ge", 0.625, 0.375, 0.2185], ["Ge", 0.875, 0.125, 0.2185], ["Ge", 0.625, 0.875, 0.2185], ["Ge", 0.875, 0.625, 0.2185], ["Ge", 0.0, 0.25, 0.1748], ["Ge", 0.25, 0.0, 0.1748], ["Ge", 0.0, 0.75, 0.1748], ["Ge", 0.25, 0.5, 0.1748], ["Ge", 0.5, 0.25, 0.1748], ["Ge", 0.75, 0.0, 0.1748], ["Ge", 0.5, 0.75, 0.1748], ["Ge", 0.75, 0.5, 0.1748], ["Ge", 0.125, 0.125, 0.1311], ["Ge", 0.375, 0.375, 0.1311], ["Ge", 0.125, 0.625, 0.1311], ["Ge", 0.375, 0.875, 0.1311], ["Ge", 0.625, 0.125, 0.1311], ["Ge", 0.875, 0.375, 0.1311], ["Ge", 0.625, 0.625, 0.1311], ["Ge", 0.875, 0.875, 0.1311], ["Ge", 0.9937, 0.0076, 0.0862], ["Ge", 0.2398, 0.2585, 0.0858], ["Ge", 0.9988, 0.5041, 0.0832], ["Ge", 0.2507, 0.7443, 0.0883], ["Ge", 0.4964, 0.0053, 0.0893], ["Ge", 0.7485, 0.2509, 0.0879], ["Ge", 0.4941, 0.5085, 0.0858], ["Ge", 0.7489, 0.747, 0.0902], ["Ge", 0.0978, 0.3591, 0.0361], ["Ge", 0.3744, 0.1334, 0.0466], ["Ge", 0.1145, 0.8664, 0.0485], ["Ge", 0.3404, 0.6017, 0.0395], ["Ge", 0.6298, 0.3812, 0.0466], ["Ge", 0.8555, 0.1235, 0.0405], ["Ge", 0.611, 0.8615, 0.0519], ["Ge", 0.8634, 0.6324, 0.0419], ["Ge", 0.9216, 0.2671, 0.9867], ["Ge", 0.2641, 0.9777, 0.0129], ["Ge", 0.9567, 0.7893, 0.0017], ["Ge", 0.2501, 0.4177, 0.9819], ["Ge", 0.489, 0.2761, 0.0053], ["Ge", 0.7282, 0.9725, 0.0047], ["Ge", 0.4624, 0.7604, 0.0092], ["Ge", 0.751, 0.4952, 0.9982], ["O", 0.85, 0.8945, 0.982], ["O", 0.3955, 0.402, 0.0014], ["O", 0.5742, 0.2713, 0.5507], ["O", 0.7095, 0.136, 0.7374], ["O", 0.3875, 0.1411, 0.6872], ["O", 0.0473, 0.2015, 0.5429], ["O", 0.4654, 0.7967, 0.6695], ["Ta", 0.6169, 0.1415, 0.5195], ["O", 0.182, 0.9621, 0.6839], ["O", 0.9984, 0.3643, 0.7588], ["O", 0.0458, 0.0382, 0.4829], ["O", 0.8452, 0.7296, 0.6159], ["Si", 0.2742, 0.7401, 0.5231], ["O", 0.4545, 0.4653, 0.6605], ["O", 0.3611, 0.3834, 0.7227], ["O", 0.6749, 0.7528, 0.4809], ["Ta", 0.9556, 0.7542, 0.7612], ["O", 0.938, 0.6685, 0.5406], ["O", 0.3326, 0.8813, 0.9018], ["O", 0.6594, 0.6139, 0.858], ["O", 0.7491, 0.2141, 0.4946], ["Ta", 0.8315, 0.0687, 0.7684], ["Ta", 0.8355, 0.5848, 0.5806], ["Ta", 0.6074, 0.2049, 0.6082], ["O", 0.4661, 0.5765, 0.9019], ["O", 0.9244, 0.9346, 0.6613], ["Ta", 0.4711, 0.2102, 0.9018], ["O", 0.544, 0.5477, 0.4833], ["Ta", 0.483, 0.935, 0.9321], ["O", 0.8812, 0.3052, 0.8697], ["Ta", 0.8179, 0.8067, 0.6632], ["O", 0.4712, 0.6196, 0.7154], ["O", 0.245, 0.1362, 0.5824], ["O", 0.3757, 0.3779, 0.4587], ["O", 0.5839, 0.0576, 0.4686], ["O", 0.2603, 0.7019, 0.6874], ["O", 0.6547, 0.5393, 0.957], ["O", 0.8068, 0.8427, 0.8632], ["Ta", 0.1129, 0.2445, 0.5939], ["O", 0.0558, 0.5132, 0.4831], ["O", 0.6925, 0.7472, 0.6994], ["Si", 0.0681, 0.1766, 0.4938], ["O", 0.4592, 0.2585, 0.6203], ["Ta", 0.1179, 0.5971, 0.8401], ["O", 0.4285, 0.9595, 0.6065], ["O", 0.6661, 0.0763, 0.5697], ["O", 0.6093, 0.9848, 0.9685], ["O", 0.5329, 0.2513, 0.9545], ["Si", 0.35, 0.4936, 0.8973], ["O", 0.8984, 0.9041, 0.7732], ["Ta", 0.5195, 0.4516, 0.7235], ["Ta", 0.4105, 0.0325, 0.8093], ["O", 0.8974, 0.1887, 0.7995], ["Ta", 0.9245, 0.3561, 0.8132], ["O", 0.0207, 0.3407, 0.6337], ["O", 0.383, 0.8512, 0.7476], ["O", 0.8269, 0.6717, 0.7856], ["O", 0.0142, 0.2102, 0.9449], ["O", 0.8032, 0.5139, 0.6329], ["Ta", 0.1642, 0.1469, 0.9355], ["O", 0.0395, 0.8858, 0.8888], ["Si", 0.7541, 0.4161, 0.6636], ["O", 0.7871, 0.0599, 0.887], ["O", 0.0512, 0.4367, 0.8364], ["O", 0.3923, 0.8891, 0.4529], ["O", 0.5983, 0.7194, 0.7779], ["O", 0.6252, 0.2632, 0.8801], ["Ta", 0.3721, 0.2957, 0.6705], ["O", 0.5847, 0.8294, 0.8945], ["Ta", 0.4015, 0.6251, 0.657], ["O", 0.985, 0.6424, 0.8731], ["O", 0.4109, 0.7021, 0.5234], ["O", 0.923, 0.7326, 0.7061], ["Ta", 0.0153, 0.3453, 0.7018], ["O", 0.2657, 0.5094, 0.9381], ["Ta", 0.0531, 0.5491, 0.539], ["O", 0.186, 0.7511, 0.8477], ["O", 0.1182, 0.8229, 0.7512], ["Ta", 0.5435, 0.8356, 0.6132], ["Ta", 0.9194, 0.7681, 0.9018], ["Ta", 0.1998, 0.9062, 0.8694], ["O", 0.9101, 0.4555, 0.5558], ["O", 0.8834, 0.4206, 0.9814], ["O", 0.5853, 0.8154, 0.5582], ["O", 0.0621, 0.6346, 0.7879], ["O", 0.9385, 0.0761, 0.7226], ["O", 0.2041, 0.2127, 0.4829], ["Ta", 0.3372, 0.0142, 0.563], ["Ta", 0.5546, 0.1145, 0.7114], ["O", 0.5631, 0.0453, 0.8941], ["O", 0.5761, 0.4823, 0.7772], ["O", 0.1733, 0.0808, 0.8836], ["O", 0.8531, 0.3494, 0.6912], ["O", 0.7958, 0.451, 0.8057], ["O", 0.2576, 0.9656, 0.8178], ["Ta", 0.7726, 0.2179, 0.8989], ["O", 0.8728, 0.8815, 0.457], ["O", 0.1006, 0.2053, 0.6976], ["O", 0.444, 0.0796, 0.5292], ["O", 0.2727, 0.5706, 0.6255], ["O", 0.2494, 0.2755, 0.9537], ["O", 0.723, 0.0144, 0.8091], ["O", 0.5516, 0.2875, 0.7057], ["O", 0.5831, 0.9471, 0.7223], ["O", 0.5228, 0.756, 0.9578], ["O", 0.1, 0.4827, 0.6887], ["Ta", 0.2452, 0.8365, 0.7174], ["O", 0.4101, 0.1524, 0.847], ["O", 0.1903, 0.6475, 0.5465], ["O", 0.218, 0.7426, 0.4774], ["O", 0.0422, 0.116, 0.6246], ["O", 0.1391, 0.411, 0.5717], ["O", 0.7753, 0.7057, 0.9245], ["O", 0.266, 0.8751, 0.5433], ["O", 0.9796, 0.2573, 0.4676], ["Ta", 0.6869, 0.5925, 0.8029], ["O", 0.839, 0.4211, 0.4484], ["Ta", 0.6128, 0.6563, 0.9166], ["O", 0.3927, 0.3557, 0.8925], ["Ta", 0.6788, 0.9479, 0.8597], ["Ta", 0.0414, 0.0504, 0.6775], ["O", 0.3841, 0.0856, 0.9323], ["O", 0.6828, 0.8835, 0.6366], ["O", 0.0015, 0.7416, 0.9529], ["Ta", 0.1303, 0.4861, 0.6296], ["O", 0.4958, 0.6701, 0.611], ["O", 0.686, 0.5965, 0.5542], ["O", 0.2366, 0.3203, 0.6376], ["O", 0.6681, 0.4793, 0.6961], ["O", 0.7869, 0.2301, 0.9553], ["O", 0.3791, 0.8916, 0.9873], ["O", 0.1678, 0.0235, 0.9723], ["O", 0.5255, 0.9312, 0.8257], ["O", 0.2658, 0.5304, 0.8583], ["Ta", 0.5498, 0.7864, 0.7265], ["O", 0.456, 0.109, 0.7616], ["Ta", 0.5793, 0.6765, 0.5189], ["O", 0.7048, 0.3164, 0.6315], ["O", 0.6036, 0.1003, 0.6542], ["O", 0.0243, 0.5863, 0.6068]]}, "structure_after_r2scan": {"lattice_angstrom": [[11.361, 0.0, 0.0], [0.0, 11.361, 0.0], [0.0, 0.0, 32.497]], "sites_fractional": [["Ge", 0.9904, 0.9697, 0.4355], ["Ge", 0.2767, 0.2714, 0.4366], ["Ge", 0.9862, 0.4807, 0.4343], ["Ge", 0.2932, 0.7817, 0.4313], ["Ge", 0.4955, 0.9903, 0.4294], ["Ge", 0.8426, 0.2532, 0.45], ["Ge", 0.496, 0.4641, 0.4364], ["Ge", 0.7709, 0.7797, 0.4334], ["Ge", 0.1297, 0.3734, 0.3932], ["Ge", 0.3797, 0.1323, 0.3915], ["Ge", 0.1342, 0.8716, 0.392], ["Ge", 0.3898, 0.6194, 0.3954], ["Ge", 0.6457, 0.3467, 0.3994], ["Ge", 0.8865, 0.1189, 0.3938], ["Ge", 0.6295, 0.8763, 0.3886], ["Ge", 0.8768, 0.6273, 0.3943], ["Ge", 0.0042, 0.2494, 0.3493], ["Ge", 0.251, 0.0054, 0.3493], ["Ge", 0.0024, 0.7495, 0.3495], ["Ge", 0.253, 0.5046, 0.3504], ["Ge", 0.5075, 0.2572, 0.3493], ["Ge", 0.7531, 0.0057, 0.3486], ["Ge", 0.5024, 0.7466, 0.3484], ["Ge", 0.7439, 0.4951, 0.3524], ["Ge", 0.125, 0.125, 0.3059], ["Ge", 0.375, 0.375, 0.3059], ["Ge", 0.125, 0.625, 0.3059], ["Ge", 0.375, 0.875, 0.3059], ["Ge", 0.625, 0.125, 0.3059], ["Ge", 0.875, 0.375, 0.3059], ["Ge", 0.625, 0.625, 0.3059], ["Ge", 0.875, 0.875, 0.3059], ["Ge", 0.0, 0.0, 0.2622], ["Ge", 0.25, 0.25, 0.2622], ["Ge", 0.0, 0.5, 0.2622], ["Ge", 0.25, 0.75, 0.2622], ["Ge", 0.5, 0.0, 0.2622], ["Ge", 0.75, 0.25, 0.2622], ["Ge", 0.5, 0.5, 0.2622], ["Ge", 0.75, 0.75, 0.2622], ["Ge", 0.125, 0.375, 0.2185], ["Ge", 0.375, 0.125, 0.2185], ["Ge", 0.125, 0.875, 0.2185], ["Ge", 0.375, 0.625, 0.2185], ["Ge", 0.625, 0.375, 0.2185], ["Ge", 0.875, 0.125, 0.2185], ["Ge", 0.625, 0.875, 0.2185], ["Ge", 0.875, 0.625, 0.2185], ["Ge", 0.0, 0.25, 0.1748], ["Ge", 0.25, 0.0, 0.1748], ["Ge", 0.0, 0.75, 0.1748], ["Ge", 0.25, 0.5, 0.1748], ["Ge", 0.5, 0.25, 0.1748], ["Ge", 0.75, 0.0, 0.1748], ["Ge", 0.5, 0.75, 0.1748], ["Ge", 0.75, 0.5, 0.1748], ["Ge", 0.125, 0.125, 0.1311], ["Ge", 0.375, 0.375, 0.1311], ["Ge", 0.125, 0.625, 0.1311], ["Ge", 0.375, 0.875, 0.1311], ["Ge", 0.625, 0.125, 0.1311], ["Ge", 0.875, 0.375, 0.1311], ["Ge", 0.625, 0.625, 0.1311], ["Ge", 0.875, 0.875, 0.1311], ["Ge", 0.9973, 0.0047, 0.0865], ["Ge", 0.2441, 0.2537, 0.0846], ["Ge", 0.0037, 0.4987, 0.083], ["Ge", 0.2532, 0.7419, 0.0878], ["Ge", 0.4996, 0.0012, 0.0892], ["Ge", 0.7504, 0.249, 0.0884], ["Ge", 0.4937, 0.5074, 0.0856], ["Ge", 0.7515, 0.7443, 0.0905], ["Ge", 0.1037, 0.3549, 0.0334], ["Ge", 0.3804, 0.1282, 0.0445], ["Ge", 0.1206, 0.8663, 0.0476], ["Ge", 0.34, 0.5974, 0.0378], ["Ge", 0.6305, 0.3787, 0.0468], ["Ge", 0.8573, 0.1183, 0.0413], ["Ge", 0.6124, 0.8557, 0.0514], ["Ge", 0.8678, 0.6276, 0.0428], ["Ge", 0.9244, 0.2603, 0.9881], ["Ge", 0.2716, 0.9733, 0.0106], ["Ge", 0.9636, 0.7825, 0.0032], ["Ge", 0.2554, 0.4083, 0.9783], ["Ge", 0.496, 0.2702, 0.0041], ["Ge", 0.7364, 0.9638, 0.0063], ["Ge", 0.4662, 0.7531, 0.0085], ["Ge", 0.7564, 0.4893, 0.9995], ["O", 0.8562, 0.8849, 0.9828], ["O", 0.4018, 0.3923, 0.9958], ["O", 0.5914, 0.2546, 0.5502], ["O", 0.7251, 0.1254, 0.7378], ["O", 0.4087, 0.1213, 0.6848], ["O", 0.0663, 0.1827, 0.5426], ["O", 0.491, 0.7787, 0.6699], ["Ta", 0.6345, 0.1268, 0.5183], ["O", 0.2003, 0.9461, 0.6859], ["O", 0.0253, 0.339, 0.7589], ["O", 0.0561, 0.0266, 0.4815], ["O", 0.8771, 0.7157, 0.6153], ["Si", 0.2905, 0.724, 0.5219], ["O", 0.4733, 0.4496, 0.6601], ["O", 0.3831, 0.3651, 0.722], ["O", 0.6837, 0.7412, 0.4783], ["Ta", 0.9762, 0.7379, 0.7592], ["O", 0.9638, 0.6536, 0.5405], ["O", 0.3494, 0.87, 0.8993], ["O", 0.6756, 0.5978, 0.857], ["O", 0.7663, 0.1991, 0.4939], ["Ta", 0.8524, 0.0583, 0.7657], ["Ta", 0.8573, 0.5715, 0.5791], ["Ta", 0.6319, 0.1882, 0.6073], ["O", 0.4806, 0.5631, 0.9003], ["O", 0.9439, 0.917, 0.6672], ["Ta", 0.4929, 0.1955, 0.9006], ["O", 0.5603, 0.5296, 0.4821], ["Ta", 0.5004, 0.9239, 0.9314], ["O", 0.8977, 0.2956, 0.8686], ["Ta", 0.8425, 0.7868, 0.6634], ["O", 0.4936, 0.603, 0.7153], ["O", 0.2637, 0.1152, 0.5838], ["O", 0.3791, 0.3746, 0.4573], ["O", 0.5885, 0.0538, 0.4672], ["O", 0.2843, 0.6889, 0.688], ["O", 0.6602, 0.5331, 0.9581], ["O", 0.828, 0.8286, 0.8639], ["Ta", 0.1338, 0.2244, 0.593], ["O", 0.0692, 0.5024, 0.4814], ["O", 0.7176, 0.7297, 0.7006], ["Si", 0.0825, 0.1636, 0.4926], ["O", 0.4845, 0.2436, 0.6206], ["Ta", 0.1387, 0.5824, 0.8389], ["O", 0.4475, 0.9394, 0.6083], ["O", 0.6871, 0.0613, 0.5686], ["O", 0.6226, 0.9739, 0.9675], ["O", 0.5443, 0.2398, 0.9538], ["Si", 0.3665, 0.4777, 0.8946], ["O", 0.9246, 0.8971, 0.7625], ["Ta", 0.5407, 0.4353, 0.7229], ["Ta", 0.4313, 0.0165, 0.8075], ["O", 0.9166, 0.1734, 0.7991], ["Ta", 0.946, 0.3419, 0.8133], ["O", 0.0427, 0.3168, 0.6332], ["O", 0.4067, 0.8397, 0.7476], ["O", 0.8449, 0.6695, 0.7865], ["O", 0.002, 0.1959, 0.9407], ["O", 0.8173, 0.5022, 0.6313], ["Ta", 0.1559, 0.1384, 0.9324], ["O", 0.0585, 0.8659, 0.8878], ["Si", 0.7778, 0.4003, 0.6622], ["O", 0.8058, 0.0461, 0.8878], ["O", 0.0743, 0.4194, 0.8358], ["O", 0.3934, 0.8887, 0.4523], ["O", 0.6163, 0.7034, 0.7776], ["O", 0.6506, 0.2455, 0.8814], ["Ta", 0.3926, 0.2774, 0.6697], ["O", 0.6049, 0.8164, 0.8938], ["Ta", 0.4212, 0.6093, 0.6571], ["O", 0.0095, 0.6244, 0.874], ["O", 0.4283, 0.6902, 0.5192], ["O", 0.9475, 0.7023, 0.7051], ["Ta", 0.0396, 0.3188, 0.7025], ["O", 0.2733, 0.4946, 0.9329], ["Ta", 0.0741, 0.5305, 0.5372], ["O", 0.2029, 0.7373, 0.8454], ["O", 0.142, 0.8024, 0.7532], ["Ta", 0.5652, 0.818, 0.6122], ["Ta", 0.938, 0.7487, 0.9022], ["Ta", 0.217, 0.8938, 0.8676], ["O", 0.9285, 0.4405, 0.5548], ["O", 0.8846, 0.4135, 0.9808], ["O", 0.6017, 0.7986, 0.5574], ["O", 0.0763, 0.6157, 0.7869], ["O", 0.9536, 0.0991, 0.7175], ["O", 0.2176, 0.2008, 0.4816], ["Ta", 0.3562, 0.9924, 0.5644], ["Ta", 0.5743, 0.098, 0.7098], ["O", 0.5825, 0.0301, 0.8919], ["O", 0.6002, 0.4666, 0.7761], ["O", 0.1831, 0.0668, 0.882], ["O", 0.8791, 0.3416, 0.6904], ["O", 0.8233, 0.4434, 0.8033], ["O", 0.2769, 0.9521, 0.8161], ["Ta", 0.7979, 0.204, 0.9013], ["O", 0.8761, 0.8773, 0.4553], ["O", 0.1416, 0.1874, 0.6955], ["O", 0.4643, 0.0573, 0.5318], ["O", 0.2899, 0.5552, 0.6266], ["O", 0.2443, 0.2636, 0.9502], ["O", 0.7543, 0.9944, 0.8077], ["O", 0.5696, 0.2695, 0.7034], ["O", 0.609, 0.9318, 0.7219], ["O", 0.5323, 0.7466, 0.9569], ["O", 0.1219, 0.4564, 0.6884], ["Ta", 0.2665, 0.822, 0.7187], ["O", 0.4328, 0.1366, 0.8447], ["O", 0.2141, 0.6242, 0.5453], ["O", 0.2269, 0.7353, 0.4777], ["O", 0.0601, 0.0944, 0.6241], ["O", 0.1576, 0.3917, 0.5709], ["O", 0.7908, 0.6847, 0.9222], ["O", 0.2833, 0.8537, 0.5454], ["O", 0.9946, 0.248, 0.4681], ["Ta", 0.708, 0.5793, 0.8026], ["O", 0.8502, 0.4101, 0.4479], ["Ta", 0.6243, 0.6457, 0.9162], ["O", 0.4109, 0.3405, 0.8907], ["Ta", 0.7012, 0.9346, 0.8589], ["Ta", 0.0627, 0.0392, 0.6776], ["O", 0.4067, 0.0721, 0.9305], ["O", 0.7073, 0.8596, 0.6358], ["O", 0.0109, 0.7327, 0.9545], ["Ta", 0.1507, 0.4648, 0.6292], ["O", 0.5117, 0.6543, 0.6103], ["O", 0.7098, 0.586, 0.5521], ["O", 0.2608, 0.305, 0.6346], ["O", 0.6871, 0.4584, 0.6945], ["O", 0.7874, 0.2195, 0.9576], ["O", 0.387, 0.8849, 0.9854], ["O", 0.1753, 0.0182, 0.9694], ["O", 0.5506, 0.9192, 0.8235], ["O", 0.2888, 0.5153, 0.854], ["Ta", 0.5729, 0.7718, 0.7259], ["O", 0.4745, 0.0932, 0.7595], ["Ta", 0.5959, 0.659, 0.5162], ["O", 0.7334, 0.2962, 0.6307], ["O", 0.6257, 0.0811, 0.6528], ["O", 0.0442, 0.5644, 0.6069]]}, "definitions": "The barrier for holes is the channel's valence edge less the insulator's, and that for electrons is the insulator's conduction edge less the channel's. By our own rule, the glass's valence edge passes over one filled level for every 20 anions, which in oxides usually puts it 0.2 to 0.7 eV under the highest, and with nitrogen can put it further. Its conduction edge passes over up to as many empty levels that are spread over fewer than ten atoms.", "run_times": ["r²SCAN and HSE06 on the channel's crystal in our DFT code (8 atoms): 44 s on 16 vCPUs (Intel Xeon).", "melt, quench and vibrations of the glass with PET-MAD, 6 runs (100 atoms): 1,555 to 1,980 s each on 4 vCPUs (AMD EPYC).", "r²SCAN relaxation of the glass in our DFT code, 6 runs (100 atoms): 198 to 371 s each on 16 vCPUs (AMD EPYC, Intel Xeon).", "levels of the glass in our DFT code, once with HSE06 and twice with dielectric-dependent PBE0, 6 runs (100 atoms): 230 to 503 s each on 16 vCPUs (AMD EPYC, Intel Xeon).", "melt and quench of the insulator on the channel with PET-MAD, 10 runs (228 atoms): 847 to 4,644 s each on 16 vCPUs (AMD EPYC, Intel Xeon).", "r²SCAN relaxation of the stack in our DFT code, 10 runs (228 atoms): 261 to 422 s each on 16 vCPUs (AMD EPYC, Intel Xeon)."]}